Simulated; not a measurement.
{"material": "amorphous SiO₂/largely crystalline HfO₂ with an oxide layer of 75% Sn and 25% Lu", "family": "dipole layers between amorphous silica and largely crystalline hafnia", "design": {"dopant": "Lu", "codopant": "Sn", "share": 75}, "added_cations_1e14_per_cm2": {"Lu": 1.81, "Sn": 5.44}, "method": "Learned potentials made this structure. NEP89 quenched the two films, and PET-MAD relaxed them, and then, with every mass set to 25 u, melted the middle of the stack at 5000 K, held it at 3200 K for 4.5 ps, cooled it to 1400 K in 9 ps and then to 100 K, and relaxed it. r²SCAN at 500 eV (PAW, Γ point, dipole correction) then relaxed it for up to 12 steps, towards 0.12 eV/Å. Atoms tagged 0 stayed where the potentials put them, and those tagged 2 moved as one body. The undoped stacks' and crystalline oxides' values were calculated beforehand in the DFT code, with the same PAW files. A threshold shift is the vacuum step of a blank, which is the same stack with a layer of HfO₂, less this stack's.", "check_against_measurements": "This method missed its check: for six elements, differences between mean shifts were 0.32 V off, where 0.25 was allowed and predicting no change gives 0.44. That supports a large change's direction, and not its size. The other quantities are unchecked. No measured shift was compared for Lu. No measured shift was compared for Sn.", "limits": "There is no silicon channel, gate metal or fixed charge, and the layer was put at the interface by hand. The potentials have no explicit long-range electrostatics. PET-MAD's energies favour large dipoles more than r²SCAN's do, so it probably exaggerates differences between layers. The slab's free faces can set its gap. The melt's height is fixed by an assumed volume for each oxide, which the added thickness mostly repeats.", "note": "This is one small glass. Its step scatters from glass to glass by 0.6 to 1.2 V, depending on the layer, so only the mean of many is a prediction. A state's shares are as the DFT code divides it among the atoms, and another division would give other shares.", "zero_of_the_shifts": "The blank only adds HfO₂ to HfO₂, which should shift nothing, yet its vacuum step lies 0.26 ± 0.05 V from that of the stack with no layer, for an unknown cause. So the zero of these shifts is unsure by about that much, and those from the blank were mostly more negative than the measured ones. This layer's mean shift is negative from the blank and positive from the stack with no layer, so the calculation doesn't show which way it moves a threshold.", "threshold_shift_of_all_cells_V": {"mean": -0.09, "standard_error": 0.071, "cells": 122, "mean_from_the_stack_with_no_layer": 0.162}, "r2SCAN": {"vacuum_step_hafnia_less_silica_eV": -1.701, "slab_gap_eV": 3.542, "highest_filled_state_shares": {"Si": 0.02, "O": 0.96, "Hf": 0.01, "Sn": 0.01, "Lu": 0.0}, "lowest_empty_state_shares": {"Si": 0.06, "O": 0.59, "Hf": 0.03, "Sn": 0.31, "Lu": 0.01}, "threshold_shift_V": 0.228, "largest_force_left_eV_per_angstrom": 0.086, "dopants": {"Lu": {"effective_coordination_number": 5.11, "oxygen_bond_angstrom": 2.195, "share_of_its_oxygens_on_Si": 0.36, "share_of_its_oxygens_on_Hf": 0.64}, "Sn": {"effective_coordination_number": 4.98, "oxygen_bond_angstrom": 2.024, "share_of_its_oxygens_on_Si": 0.44, "share_of_its_oxygens_on_Hf": 0.52}}, "Si_O_Si_bridges": 38, "oxygens_on_one_Si": 20, "O_O_bonds": 0}, "structure_from_the_learned_potentials": {"cell_angstrom": [10.5, 10.5, 29.0], "elements": "Si Si O O O O O Si O O Si O O O Si O O O Si O O Si Si O O O O Si O O O O Si O Si O Si O Si O O O O O Si O Si Si Si O O Si Si O O O O O O Si O O O O O Si O Si Si O Si O O O O Hf O Hf Hf Hf O O O O O O Hf Hf Hf O O O Hf Hf Hf O O O O O Hf O O O O Hf Hf O O Hf O Hf O O O Hf Hf O O O Hf Hf O O Hf O Hf Hf O Hf O Hf O O O O O O O O O O O O Sn O O O O O Sn Sn Sn Lu O O O O O O Lu O Sn O Sn O O", "tags": "00011101010000001100100100011011000111101101111110000000010110110001011022212212211211211212211211212222111122221212121212111122212211111111222211111111111111111111111", "positions_angstrom": [[7.484, 8.54, 6.166], [7.099, 0.85, 6.154], [1.597, 6.34, 5.823], [3.063, 0.574, 11.924], [3.436, 6.523, 11.956], [4.571, 9.017, 11.822], [4.735, 9.194, 8.832], [8.978, 7.576, 14.674], [6.748, 2.186, 5.288], [9.995, 4.502, 13.205], [2.865, 2.581, 6.291], [6.34, 3.605, 7.398], [8.898, 7.745, 6.212], [1.711, 3.65, 5.854], [1.023, 4.974, 6.465], [5.766, 0.5, 7.054], [9.849, 8.34, 10.84], [5.133, 4.365, 11.985], [5.43, 6.338, 5.929], [4.28, 2.982, 5.651], [3.482, 2.998, 16.652], [6.027, 9.98, 8.304], [9.657, 0.68, 7.984], [6.02, 6.796, 11.001], [5.428, 6.012, 7.544], [2.886, 7.628, 7.78], [1.308, 4.886, 8.067], [2.5, 5.618, 11.01], [9.491, 5.842, 10.75], [9.919, 5.189, 6.273], [6.69, 0.098, 9.653], [9.821, 2.647, 11.375], [6.574, 5.019, 8.181], [10.076, 2.051, 8.779], [5.82, 3.424, 5.858], [1.603, 2.826, 9.988], [3.048, 9.487, 11.628], [1.802, 4.521, 12.007], [9.038, 5.537, 12.276], [6.456, 7.503, 5.5], [3.203, 4.774, 9.792], [5.532, 7.364, 13.568], [7.07, 8.876, 7.714], [4.632, 4.989, 14.732], [6.251, 5.202, 11.19], [6.512, 4.643, 9.721], [2.639, 6.734, 18.797], [1.171, 4.609, 13.485], [5.755, 7.974, 12.09], [3.097, 2.569, 7.89], [2.08, 8.963, 5.694], [1.762, 10.338, 6.525], [2.645, 7.499, 6.176], [8.332, 1.097, 7.174], [2.472, 10.2, 7.968], [7.482, 9.965, 5.354], [10.321, 6.966, 8.224], [2.57, 8.937, 10.187], [4.007, 6.961, 5.486], [10.38, 6.986, 9.934], [0.559, 0.434, 10.785], [2.395, 1.121, 5.77], [9.331, 9.938, 8.931], [1.378, 6.596, 10.353], [0.201, 0.15, 6.854], [9.241, 6.435, 7.103], [7.943, 5.784, 7.794], [0.275, 1.941, 10.27], [3.154, 8.936, 8.702], [2.696, 0.849, 15.411], [2.306, 3.743, 8.863], [5.884, 4.93, 5.202], [5.677, 4.23, 21.782], [5.679, 7.731, 21.775], [8.204, 0.737, 21.976], [7.9, 2.229, 16.579], [8.201, 7.735, 21.973], [4.42, 0.73, 23.359], [9.855, 0.792, 19.454], [9.67, 4.233, 23.371], [2.95, 7.727, 21.966], [8.879, 6.78, 13.263], [9.6, 3.327, 15.956], [0.43, 0.743, 21.778], [0.787, 4.12, 17.703], [1.807, 5.968, 20.074], [4.422, 4.228, 23.365], [6.259, 0.536, 19.11], [9.58, 5.049, 17.115], [5.71, 2.482, 23.739], [7.546, 8.221, 15.202], [0.426, 4.231, 21.788], [9.67, 7.734, 23.36], [9.242, 2.191, 13.201], [0.592, 4.112, 19.704], [3.271, 2.476, 23.794], [6.774, 9.382, 20.159], [5.586, 10.163, 15.161], [0.462, 9.485, 23.722], [1.478, 7.74, 18.282], [1.838, 9.481, 22.255], [0.428, 7.729, 21.777], [2.954, 0.734, 21.969], [3.271, 9.478, 23.78], [8.797, 0.236, 12.253], [2.502, 0.736, 19.614], [4.545, 4.856, 16.882], [9.512, 9.303, 19.54], [8.52, 5.989, 23.793], [9.674, 0.735, 23.363], [5.681, 0.741, 21.78], [1.834, 2.481, 22.268], [4.285, 0.573, 19.002], [5.71, 9.482, 23.727], [6.002, 9.127, 17.865], [7.086, 5.983, 22.264], [2.472, 1.487, 13.556], [8.202, 4.234, 21.985], [6.972, 6.041, 20.062], [3.272, 5.984, 23.791], [0.122, 7.749, 19.691], [7.089, 9.485, 22.263], [2.976, 5.68, 17.646], [9.838, 5.888, 19.043], [5.882, 7.684, 19.338], [8.47, 1.125, 15.017], [4.419, 7.728, 23.354], [1.834, 5.978, 22.267], [8.523, 9.484, 23.791], [4.659, 1.479, 15.865], [0.46, 5.985, 23.739], [7.086, 2.485, 22.27], [3.957, 7.454, 19.378], [8.382, 0.982, 18.173], [6.107, 1.376, 17.284], [1.691, 9.547, 20.198], [6.89, 2.313, 20.111], [9.505, 6.578, 15.836], [6.222, 3.108, 15.612], [5.813, 6.578, 17.339], [8.522, 2.483, 23.798], [5.71, 5.982, 23.731], [0.462, 2.48, 23.742], [2.95, 4.23, 21.982], [6.774, 4.167, 19.476], [7.303, 2.44, 13.07], [7.938, 4.074, 17.801], [9.67, 8.968, 14.142], [7.555, 4.918, 12.16], [4.407, 2.14, 13.931], [5.636, 8.267, 16.076], [5.774, 3.577, 13.679], [3.633, 6.588, 13.951], [1.398, 2.472, 16.458], [0.985, 1.029, 18.238], [3.804, 7.648, 15.605], [0.478, 0.97, 13.524], [1.97, 2.618, 20.161], [1.944, 8.901, 12.706], [9.706, 2.766, 19.841], [7.454, 10.067, 14.016], [5.113, 4.065, 18.549], [0.158, 9.742, 12.444], [7.114, 8.898, 12.06], [8.23, 9.751, 10.532], [1.538, 3.23, 14.274], [1.718, 5.897, 14.259]]}, "structure_after_r2SCAN": {"cell_angstrom": [10.5, 10.5, 29.0], "elements": "Si Si O O O O O Si O O Si O O O Si O O O Si O O Si Si O O O O Si O O O O Si O Si O Si O Si O O O O O Si O Si Si Si O O Si Si O O O O O O Si O O O O O Si O Si Si O Si O O O O Hf O Hf Hf Hf O O O O O O Hf Hf Hf O O O Hf Hf Hf O O O O O Hf O O O O Hf Hf O O Hf O Hf O O O Hf Hf O O O Hf Hf O O Hf O Hf Hf O Hf O Hf O O O O O O O O O O O O Sn O O O O O Sn Sn Sn Lu O O O O O O Lu O Sn O Sn O O", "tags": "00011101010000001100100100011011000111101101111110000000010110110001011022212212211211211212211211212222111122221212121212111122212211111111222211111111111111111111111", "positions_angstrom": [[7.484, 8.54, 6.166], [7.099, 0.85, 6.154], [1.597, 6.34, 5.823], [3.476, 0.716, 11.545], [3.495, 6.565, 11.911], [4.688, 8.95, 11.794], [4.735, 9.194, 8.832], [9.163, 7.542, 14.502], [6.748, 2.186, 5.288], [10.154, 4.516, 13.069], [2.865, 2.581, 6.291], [6.34, 3.605, 7.398], [8.898, 7.745, 6.212], [1.711, 3.65, 5.854], [1.023, 4.974, 6.465], [5.766, 0.5, 7.054], [9.971, 8.323, 10.789], [5.198, 4.29, 11.877], [5.43, 6.338, 5.929], [4.28, 2.982, 5.651], [3.614, 2.664, 16.518], [6.027, 9.98, 8.304], [9.657, 0.68, 7.984], [6.075, 6.707, 10.95], [5.428, 6.012, 7.544], [2.886, 7.628, 7.78], [1.308, 4.886, 8.067], [2.609, 5.63, 10.938], [9.526, 5.804, 10.63], [9.919, 5.189, 6.273], [6.708, 0.082, 9.645], [9.863, 2.644, 11.419], [6.574, 5.019, 8.181], [10.076, 2.051, 8.779], [5.82, 3.424, 5.858], [1.592, 2.911, 9.966], [3.273, 9.625, 11.481], [1.992, 4.492, 11.922], [9.138, 5.483, 12.163], [6.456, 7.503, 5.5], [3.293, 4.803, 9.7], [5.648, 7.234, 13.528], [7.07, 8.876, 7.714], [4.66, 4.835, 14.528], [6.349, 5.126, 11.149], [6.611, 4.57, 9.692], [2.898, 6.48, 18.355], [1.312, 4.522, 13.367], [5.834, 7.874, 12.048], [3.097, 2.569, 7.89], [2.08, 8.963, 5.694], [1.762, 10.338, 6.525], [2.645, 7.499, 6.176], [8.332, 1.097, 7.174], [2.472, 10.2, 7.968], [7.482, 9.965, 5.354], [10.321, 6.966, 8.224], [2.612, 8.898, 10.205], [4.007, 6.961, 5.486], [10.446, 6.965, 9.898], [0.768, 0.532, 10.775], [2.395, 1.121, 5.77], [9.39, 9.932, 8.936], [1.437, 6.571, 10.328], [0.201, 0.15, 6.854], [9.241, 6.435, 7.103], [7.943, 5.784, 7.794], [0.289, 2.001, 10.27], [3.154, 8.936, 8.702], [2.842, 0.599, 15.081], [2.335, 3.766, 8.838], [5.884, 4.93, 5.202], [6.011, 3.989, 21.356], [6.013, 7.49, 21.35], [8.538, 0.496, 21.551], [7.958, 2.093, 16.369], [8.535, 7.494, 21.548], [4.754, 0.489, 22.934], [10.039, 0.575, 19.116], [10.004, 3.992, 22.946], [3.284, 7.486, 21.541], [8.986, 6.753, 13.104], [9.4, 3.358, 15.311], [0.764, 0.502, 21.352], [0.802, 3.776, 17.222], [2.088, 5.728, 19.655], [4.756, 3.987, 22.939], [6.48, 0.265, 18.771], [9.707, 4.891, 16.74], [6.044, 2.241, 23.314], [7.737, 8.172, 15.017], [0.76, 3.99, 21.363], [10.004, 7.493, 22.935], [9.373, 2.319, 13.353], [0.854, 3.881, 19.259], [3.605, 2.235, 23.368], [7.085, 9.122, 19.758], [5.697, 9.986, 14.855], [0.796, 9.244, 23.297], [1.757, 7.504, 17.844], [2.172, 9.24, 21.83], [0.762, 7.488, 21.352], [3.288, 0.492, 21.543], [3.605, 9.237, 23.355], [8.87, 0.158, 12.095], [2.722, 0.486, 19.204], [4.792, 4.512, 16.628], [9.8, 9.074, 19.155], [8.854, 5.748, 23.367], [10.008, 0.493, 22.937], [6.015, 0.5, 21.354], [2.168, 2.24, 21.842], [4.503, 0.283, 18.63], [6.044, 9.24, 23.301], [6.213, 8.892, 17.511], [7.42, 5.742, 21.839], [2.548, 1.267, 13.216], [8.536, 3.993, 21.56], [7.278, 5.83, 19.662], [3.606, 5.742, 23.365], [0.436, 7.543, 19.275], [7.423, 9.244, 21.838], [3.158, 5.372, 17.238], [10.122, 5.669, 18.649], [6.142, 7.433, 18.942], [8.656, 0.96, 14.916], [4.753, 7.487, 22.929], [2.168, 5.737, 21.842], [8.857, 9.243, 23.366], [4.755, 1.209, 15.578], [0.794, 5.744, 23.313], [7.42, 2.243, 21.844], [4.224, 7.166, 18.958], [8.562, 0.784, 17.861], [6.261, 1.148, 16.969], [1.995, 9.266, 19.786], [7.162, 2.064, 19.73], [9.696, 6.543, 15.65], [6.214, 3.031, 15.489], [6.007, 6.313, 16.944], [8.856, 2.242, 23.373], [6.044, 5.741, 23.306], [0.796, 2.239, 23.316], [3.284, 3.988, 21.557], [6.974, 3.941, 19.218], [7.396, 2.303, 13.075], [8.143, 3.872, 17.538], [9.89, 8.907, 13.982], [7.652, 4.839, 12.12], [4.46, 1.999, 13.727], [5.786, 8.055, 15.724], [5.826, 3.423, 13.512], [3.676, 6.48, 13.902], [1.624, 2.114, 16.135], [1.155, 0.76, 17.883], [3.858, 7.668, 15.442], [0.502, 0.975, 13.481], [2.244, 2.394, 19.735], [2.173, 9.448, 12.718], [9.972, 2.551, 19.506], [7.613, 10.014, 13.838], [5.279, 3.856, 18.377], [0.22, 9.784, 12.305], [7.208, 8.756, 11.974], [8.237, 9.676, 10.468], [1.677, 3.102, 14.073], [1.784, 5.808, 14.192]]}, "run_times": ["melt and quench of 2 cells with the learned potential PET-MAD, 64 runs (167 atoms): 2,305 to 6,877 s each on 4 vCPUs (AMD EPYC, Intel Xeon).", "r²SCAN relaxation, 128 runs (167 atoms): 154 to 1,148 s each on 16 vCPUs (AMD EPYC, Intel Xeon).", "HSE06 single point, 4 runs (167 atoms): 559 to 958 s each on 16 vCPUs (AMD EPYC, Intel Xeon)."]}